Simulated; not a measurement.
{"material": "W(110) on Mo₂N(001) (anti-anatase structure)", "family": "metal films on conducting carbides and nitrides", "design": {"metal": "W(110)", "substrate": "Mo2N(001)"}, "interface": "W(110) on Mo₂N(001) (anti-anatase structure)", "metal_structure": "bcc", "model": "A clean film on a clean face, at 0 K. It is strained to a common cell with at least six of its atoms to a layer, and never to a smaller one or a multiple of that, even where the two lattices match, so it usually meets the face at many different sites. The work of adhesion is the work to part them, or twice the metal's surface energy if that is less. The contact angle follows from it by the Young–Dupré equation.", "method": "r²SCAN+rVV10 with PAW at 450 eV, in the DFT code. The learned potential PET-MAD searched for the face's reconstruction and the film's placing, and DFT relaxed the lowest that it found, with the ceramic's lower half held and the film's outer layers rigid. There is no dipole correction. Each material's crystal and surface energy, and an insulator's band edges, were calculated once beforehand, and aren't among this design's timed runs.", "check_against_measurements": {"summary": "The work of adhesion was compared with published wetting, mostly read at second hand (Samsonov 1980, Xiao 1996, Nicholas 1998, Frage 2002, and others). Nearly all is of liquid drops, whose works were divided by 0.78, the median ratio of the liquids' measured tensions to the calculated surface energies. Only six pairs on these crystals were scored, too few for a verdict. Changes between Ag, Cu, Co and Ni on TiN were 0.89 J/m² off, against 1.68 for predicting none. The one change of substrate was 2.7 J/m² off, against a single doubtful angle for Co on ZrN, so the least change is supported only for a change of metal. On TiN and TiC, Ag, Cu, Co and Sn came out 0.5 to 1.2 J/m² too high. Pairs that reacted in the laboratory or were disputed were left out, though some are allowed here, such as Co on TiC. The angle was not scored, and the height is unchecked. Those six are all on the rock salt structure. Two that were found later, Cu on Mo₂C and Ag on Ti₂SnC, were missed by 0.1 and 0.2 J/m². The second was calculated to wet fully, so its value is just twice silver's surface energy. The other structures are unchecked, as are films of Sb, Bi and compounds.", "properties": {"work of adhesion": {"bar": "missed, with an error in a change of 1.30 J/m² where at most 0.45 was allowed, on 4 independent changes where 8 were needed", "least_change_taken_as_resolved": "1.5 J/m²"}}}, "work_of_adhesion_J_per_m2": 4.53, "work_to_part_J_per_m2": 4.53, "work_to_part_before_sides_relax_J_per_m2": 5.67, "work_to_part_by_PET_MAD_J_per_m2": 3.9, "given_back_as_sides_relax_J_per_m2": {"film": 0.33, "ceramic": 0.81}, "contact_angle_degrees": 81, "metal_surface_energy_J_per_m2": 3.91, "ceramic_surface_energy_mean_of_both_faces_J_per_m2": 2.3, "first_layer_above_highest_ceramic_atom_angstrom": 2.19, "first_layer_to_nearest_ceramic_atom": {"W–Mo": {"least_angstrom": 2.5, "mean_angstrom": 2.67, "film_atoms": 8, "film_atoms_near_the_least": 7, "near_means_within_angstrom": 0.35}, "W–N": {"least_angstrom": 2.17, "mean_angstrom": 3.05, "film_atoms": 8, "film_atoms_near_the_least": 1, "near_means_within_angstrom": 0.35}}, "in_the_top_angstrom_of_a_cell_of_the_bare_face": "1 N and 2 Mo", "area_angstrom2": 54.1, "film_principal_strains": [0.0078, -0.0499], "angle_as_laid_between_film_shortest_in_plane_bond_and_face_shortest_repeat_degrees": 36.9, "k_mesh": [6, 2, 1], "crystals": ["Mo₂N is indexed in I41/amd, with a = 4.248 Å, c = 7.903 Å, as DFT relaxed it. It started from the Crystallography Open Database's entry 1541975, which PET-MAD relaxed first."], "structure_relaxed_by_PET_MAD": {"cell_angstrom": [[4.248, 0.0, 0.0], [0.0, 12.743, 0.0], [0.0, 0.0, 30.339]], "elements": ["Mo", "Mo", "Mo", "N", "N", "N", "Mo", "Mo", "Mo", "Mo", "Mo", "Mo", "N", "N", "N", "Mo", "Mo", "Mo", "Mo", "Mo", "Mo", "N", "N", "N", "Mo", "Mo", "Mo", "Mo", "Mo", "Mo", "N", "N", "N", "Mo", "Mo", "Mo", "Mo", "Mo", "Mo", "N", "N", "N", "Mo", "Mo", "Mo", "Mo", "Mo", "Mo", "N", "N", "N", "Mo", "Mo", "Mo", "W", "W", "W", "W", "W", "W", "W", "W", "W", "W", "W", "W", "W", "W", "W", "W", "W", "W", "W", "W", "W", "W", "W", "W", "W", "W", "W", "W", "W", "W", "W", "W"], "positions_angstrom": [[0.012, 0.001, 5.77], [0.012, 4.249, 5.77], [0.012, 8.496, 5.77], [4.247, 2.123, 5.5], [4.247, 6.371, 5.5], [4.247, 10.618, 5.5], [2.124, 2.125, 5.861], [2.124, 6.373, 5.861], [2.124, 10.621, 5.861], [2.127, 12.741, 7.546], [2.127, 4.246, 7.546], [2.127, 8.494, 7.546], [4.247, 12.742, 7.765], [4.247, 4.247, 7.765], [4.247, 8.495, 7.765], [4.241, 2.124, 7.66], [4.241, 6.371, 7.66], [4.241, 10.619, 7.66], [2.124, 2.124, 9.612], [2.124, 6.372, 9.612], [2.124, 10.619, 9.612], [2.124, 0.0, 9.722], [2.124, 4.248, 9.722], [2.124, 8.496, 9.722], [0.0, 0.0, 9.832], [0.0, 4.248, 9.832], [0.0, 8.496, 9.832], [0.004, 2.126, 11.479], [-0.002, 6.362, 11.473], [-0.002, 10.631, 11.474], [2.121, 2.116, 11.719], [2.117, 6.359, 11.691], [2.118, 10.616, 11.692], [2.131, 0.005, 11.821], [2.132, 4.233, 11.82], [2.117, 8.49, 11.809], [4.24, 0.033, 13.721], [4.239, 4.213, 13.722], [4.222, 8.493, 13.63], [0.012, 2.12, 13.536], [-0.014, 6.349, 13.52], [-0.015, 10.63, 13.522], [2.163, 2.116, 13.878], [2.115, 6.365, 13.806], [2.114, 10.616, 13.809], [2.122, 12.591, 15.713], [2.12, 4.399, 15.716], [2.07, 8.492, 15.714], [-0.03, -0.051, 15.793], [-0.029, 4.289, 15.793], [-0.073, 8.492, 15.718], [4.42, 2.115, 15.692], [4.248, 6.435, 15.618], [4.247, 10.547, 15.621], [4.14, 8.49, 17.825], [6.259, 10.186, 17.899], [4.105, 11.823, 17.972], [6.204, 13.39, 18.198], [4.07, 14.862, 18.322], [6.205, 16.333, 18.196], [4.107, 17.898, 17.967], [6.26, 6.794, 17.897], [4.108, 6.908, 20.228], [6.233, 8.491, 20.198], [4.108, 10.074, 20.23], [6.223, 11.643, 20.307], [4.092, 13.231, 20.407], [6.212, 14.862, 20.458], [4.092, 16.493, 20.406], [6.223, 18.081, 20.304], [4.098, 8.49, 22.603], [6.221, 10.083, 22.603], [4.098, 11.676, 22.603], [6.221, 13.269, 22.603], [4.098, 14.862, 22.603], [6.221, 16.455, 22.603], [4.098, 18.048, 22.603], [6.221, 6.898, 22.603], [4.098, 6.897, 24.839], [6.221, 8.49, 24.839], [4.098, 10.083, 24.839], [6.221, 11.676, 24.839], [4.098, 13.269, 24.839], [6.221, 14.862, 24.839], [4.098, 16.455, 24.839], [6.221, 18.048, 24.839]]}, "structure_relaxed_by_DFT": {"cell_angstrom": [[4.248, 0.0, 0.0], [0.0, 12.743, 0.0], [0.0, 0.0, 30.339]], "elements": ["Mo", "Mo", "Mo", "N", "N", "N", "Mo", "Mo", "Mo", "Mo", "Mo", "Mo", "N", "N", "N", "Mo", "Mo", "Mo", "Mo", "Mo", "Mo", "N", "N", "N", "Mo", "Mo", "Mo", "Mo", "Mo", "Mo", "N", "N", "N", "Mo", "Mo", "Mo", "Mo", "Mo", "Mo", "N", "N", "N", "Mo", "Mo", "Mo", "Mo", "Mo", "Mo", "N", "N", "N", "Mo", "Mo", "Mo", "W", "W", "W", "W", "W", "W", "W", "W", "W", "W", "W", "W", "W", "W", "W", "W", "W", "W", "W", "W", "W", "W", "W", "W", "W", "W", "W", "W", "W", "W", "W", "W"], "positions_angstrom": [[0.012, 0.001, 5.77], [0.012, 4.249, 5.77], [0.012, 8.496, 5.77], [4.247, 2.123, 5.5], [4.247, 6.371, 5.5], [4.247, 10.618, 5.5], [2.124, 2.125, 5.861], [2.124, 6.373, 5.861], [2.124, 10.621, 5.861], [2.127, 12.741, 7.546], [2.127, 4.246, 7.546], [2.127, 8.494, 7.546], [4.247, 12.742, 7.765], [4.247, 4.247, 7.765], [4.247, 8.495, 7.765], [4.241, 2.124, 7.66], [4.241, 6.371, 7.66], [4.241, 10.619, 7.66], [2.124, 2.124, 9.612], [2.124, 6.372, 9.612], [2.124, 10.619, 9.612], [2.124, 0.0, 9.722], [2.124, 4.248, 9.722], [2.124, 8.496, 9.722], [0.0, 0.0, 9.832], [0.0, 4.248, 9.832], [0.0, 8.496, 9.832], [-0.0, 2.124, 11.535], [-0.001, 6.366, 11.526], [-0.001, 10.627, 11.526], [2.124, 2.124, 11.75], [2.12, 6.367, 11.699], [2.12, 10.625, 11.699], [2.128, 0.017, 11.801], [2.128, 4.23, 11.799], [2.123, 8.495, 11.79], [4.24, 0.011, 13.518], [4.24, 4.237, 13.521], [4.226, 8.496, 13.538], [0.017, 2.125, 13.619], [0.01, 6.37, 13.594], [0.011, 10.621, 13.593], [2.169, 2.121, 13.9], [2.135, 6.386, 13.802], [2.136, 10.597, 13.802], [2.134, 12.593, 15.677], [2.134, 4.397, 15.679], [2.102, 8.494, 15.681], [-0.002, -0.031, 15.578], [-0.002, 4.274, 15.579], [-0.024, 8.492, 15.657], [4.414, 2.122, 15.814], [4.263, 6.446, 15.703], [4.263, 10.539, 15.701], [4.198, 8.493, 17.828], [6.317, 10.185, 17.881], [4.179, 11.836, 17.958], [6.284, 13.385, 18.132], [4.152, 14.864, 18.301], [6.284, 16.344, 18.133], [4.179, 17.892, 17.959], [6.318, 6.801, 17.882], [4.178, 6.907, 20.198], [6.303, 8.493, 20.163], [4.178, 10.079, 20.198], [6.298, 11.655, 20.266], [4.168, 13.232, 20.368], [6.285, 14.865, 20.42], [4.168, 16.498, 20.368], [6.298, 18.074, 20.267], [4.17, 8.493, 22.568], [6.294, 10.086, 22.568], [4.17, 11.679, 22.568], [6.294, 13.272, 22.568], [4.17, 14.865, 22.568], [6.294, 16.458, 22.568], [4.17, 18.051, 22.568], [6.294, 6.9, 22.568], [4.17, 6.9, 24.803], [6.294, 8.493, 24.803], [4.17, 10.086, 24.803], [6.294, 11.679, 24.803], [4.17, 13.272, 24.803], [6.294, 14.865, 24.803], [4.17, 16.458, 24.803], [6.294, 18.051, 24.803]]}, "run_times": ["search of a film's placings with PET-MAD (86 atoms): 48 s on 16 vCPUs (Intel Xeon).", "r²SCAN+rVV10 relaxation of a slab, 5 runs (32 to 86 atoms): 41 to 860 s each on 16 vCPUs (AMD EPYC, Intel Xeon)."]}